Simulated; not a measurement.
{"formula": "BaGa2As2O7", "space_group": "R32", "property": "lattice thermal conductivity", "of": {"temperature_K": 600}, "method": {"name": "the phonons' Boltzmann equation with three-phonon, four-phonon and isotope scattering, and wave-like tunnelling between branches, on forces from r²SCAN", "program": "The DFT code, phono3py 4.13 and FourPhonon 1.3, with our own scripts for the force constants", "known_error": "In our tests near 300 K, some in PBEsol, crystals that were too anharmonic for this method or had imaginary modes came out at 0.3 to 4 times the measured value."}, "notes": ["The crystal is taken as perfectly ordered, and any mixing of its elements on one kind of site, as in a solid solution, would usually lower the conductivity, and greatly if their masses differ widely.", "An element's sites are numbered in the order in which the structure lists them.", "Wavevectors q are in the reciprocal axes of the conventional cell.", "The remaining notes are on the crystal's structure and ground state.", "The gap in r²SCAN is typically 20 to 30% too narrow, by our tests."], "caution": "Some of these results are doubtful; see the notes after them.", "values": {"conductivity_W_per_m_K": null}, "structure": {"cell": {"a": 5.357, "c": 25.048}, "sites": [["Ba", "3a", 0, 0, 0], ["Ga", "6c", 0, 0, 0.4296], ["As", "6c", 0, 0, 0.2302], ["O", "3b", 0, 0, 0.5], ["O", "18f", 0.019, 0.5953, 0.9336]], "relaxed_in": "r²SCAN", "starting_structure": "a calculated one, made by putting other elements into a structure from the Materials Project or the Crystallography Open Database and relaxing it with the learned potential PET-OMat"}, "ground_state": {"method": "r²SCAN", "program": "dft", "energy_above_hull_meV_per_atom": 0, "magnetic_order": "none"}, "notes_on_the_results": {"notes": ["The conductivity isn't settled, since at 600 K the calculated widths of its phonons are on average 55.2% of their frequencies, counting none as over 100%, and we trust this perturbation theory only up to 8%. Without four-phonon scattering, whose calculated rates are unsure once they are so high, the mean width would be 11.6%. The fitted force constants give no imaginary phonon.", "The solution itself came to 0.69 W/(m K), as a mean over directions. That and the figures below may be far off, and count as no values. In our tests, crystals that were too anharmonic mostly came out at 0.4 to 0.9 times their measured conductivities, but CuI at 4 times. The force constants were fitted to the forces in 118 randomly displaced supercells, with Born charges found by perturbation theory with r²SCAN.", "By direction, the solution came to 0.71 W/(m K) in the plane of a and b, and 0.65 along c.", "The heat capacity is 2.21 MJ/(m³ K). In displacements as large as classical thermal motion's, the cubic forces are 23% of the harmonic ones. The strongest bonds set that figure, which says little of a loosely held atom. Over all the modes, most of which carry little heat, the phonons' widths are on average 55.2% of their frequencies, and would be 11.6% without four-phonon scattering. Four-phonon collisions make 47% of the scattering of those that carry the heat.", "Half of the heat is carried by phonons below 572 cm⁻¹, and nine tenths below 725, in a spectrum that reaches 987 and whose widest gap runs from 333 to 514. Half is carried by free paths of over 0.20 nm, in modes that hold 4.4% of the heat capacity. Half is carried by phonons that are faster than 2.0 km/s, and half by those that live longer than 0.11 ps. These medians follow whichever modes still carry the heat, so more scattering can raise them.", "By frequency, 59% of the heat is carried below 600 cm⁻¹, and from there, in steps of 100 cm⁻¹, the shares are 20 and 21%. By branch, counted from the lowest at each wavevector, the first 6 carry 3, 3, 1, 1, 2 and 0%, and the other 30 together 90%.", "These are the 8 modes with the largest shares of the heat on this mesh of 729 wavevectors, each with its number of equivalent wavevectors, its frequency, speed and lifetime, and their joint share: branch 33 at q = (0, 1/9, 2/3), ×6, 698 cm⁻¹, 8.0 km/s, 0.14 ps, 2.1%; branch 33 at q = (0, 1/9, 1/3), ×6, 726 cm⁻¹, 8.2 km/s, 0.13 ps, 2.0%; branch 33 at q = (1/9, 0, 2/3), ×6, 696 cm⁻¹, 7.8 km/s, 0.13 ps, 1.8%; branch 33 at q = (1/9, 0, 1/3), ×6, 725 cm⁻¹, 8.2 km/s, 0.12 ps, 1.8%; branch 33 at q = (1/9, 1/9, 1), ×12, 705 cm⁻¹, 4.8 km/s, 0.14 ps, 1.5%; branch 33 at q = (1/9, 1/9, 2/3), ×12, 721 cm⁻¹, 4.9 km/s, 0.12 ps, 1.3%; branch 33 at q = (0, 1/9, 1), ×6, 680 cm⁻¹, 6.0 km/s, 0.12 ps, 1.0%; branch 33 at q = (1/9, 1/9, 4/3), ×12, 695 cm⁻¹, 4.0 km/s, 0.13 ps, 1.0%. The modes nearest Γ also stand for the longer waves that the mesh misses, so their shares, and those of the lowest frequencies, depend on the mesh. The four-phonon rates are sampled at random, so the lifetime and share of a mode that is scattered mostly that way can be far off.", "It would be 50% higher without four-phonon scattering, the same with one isotope of each element, and the same by relaxation times. Tunnelling between modes gives 91% of it, or 0.62 W/(m K), which is left out of the shares of the heat above. In grains of 100 nm, whose walls scatter every phonon, it is 0.69 W/(m K), or 100% as much. That includes 0.62 W/(m K) of tunnelling, which was calculated again with the walls' scattering added to the modes' widths. Of the heat in those grains, tunnelling aside, half is carried below 572 cm⁻¹ and nine tenths below 725, and the lowest three branches carry 7%. With tunnelling, the conductivity within such a grain is 0.71 W/(m K) along a, 0.71 along b and 0.65 along c. Tunnelling isn't calculated again for the mean values without four-phonon scattering and with one isotope of each element, but is held at 0.62 W/(m K).", "By the fitted force constants, the lowest optical mode at Γ is 44 cm⁻¹, moving the atoms mostly perpendicular to c, with 45% of its kinetic energy on O (30% on O2 and 15% on O1), 30% on As and 24% on Ga; and the lowest mode of the waves that double the cell, at q = (0, 1/2, 1), is 18 cm⁻¹, moving the atoms mostly perpendicular to c, with 38% of its kinetic energy on Ba, 29% on O (25% on O2), 17% on As and 15% on Ga. Under 40 cm⁻¹ the fit can be off by tens of cm⁻¹, and can hide a weak instability. A mode can be low because its atoms are heavy, so these shares needn't show which atom is held most loosely.", "At 600 K its phonons are strongly damped. Heat then also shifts their frequencies, which is left out, and can change the value by a third or more. The widths and the four-phonon share may be too high, and the conductivity too low, since the crystal has stiff bonds, with phonons up to 987 cm⁻¹, and where such bonds swing, as in a molecular ion, this method can overstate four-phonon scattering.", "A separate calculation of its harmonic spectrum, by frozen waves, found no imaginary mode at its own wavevectors."]}, "run_times": {"this_property": ["Drawing of randomly displaced supercells: 2 s on 4 vCPUs (AMD EPYC).", "r²SCAN single point, 80 runs: from 12 s (36 atoms, 6 k-points) to 25 s (60 atoms, 4 k-points) on 4 vCPUs (AMD EPYC), summing to 25 min.", "r²SCAN single point, 42 runs: from 8 s (48 atoms, 2×2×2 k-mesh) to 14 s (60 atoms, 2×2×2 k-mesh) on 16 vCPUs (AMD EPYC), summing to 7.0 min.", "r²SCAN DFPT permittivity and Born charges with their ground state (12 atoms, 49 k-points, further k-points of its own for the field's response): 10 s on 16 vCPUs (AMD EPYC).", "phono3py and FourPhonon, phonon Boltzmann transport with three-phonon scattering and randomly sampled four-phonon processes, after a fit of force constants to given forces (12 atoms, 729 three-phonon q-points): 3.4 min on 16 vCPUs (AMD EPYC).", "Together these used 4.5 vCPU-hours."]}}